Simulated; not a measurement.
{"formula": "PtTeBr2", "space_group": "P-1", "property": "relaxed structure and formation energy", "method": {"name": "r²SCAN+rVV10", "program": "our DFT code", "known_error": "On layered crystals in our tests, it missed measured formation enthalpies by 0.08 eV per atom and volumes by 1.9% on average. Its competing phases and elements may have used any of our builds. Put on one zero, their energies agreed within 0.13 meV per atom in nine of ten, but about one magnetic run in fifty ended in another state."}, "notes": ["The values with spin–orbit coupling rest on a further run, with no atom moved. All the others leave it out. In our tests on six compounds, our DFT code and VASP differed by 0.01 eV per atom on average in the coupling's effect on the formation energy.", "The hull is built from a list of measured and predicted phases of these elements, in the same method. Most of those were relaxed by a learned potential and then loosely by DFT, which in a few left the potential's cell as it was.", "In our tests the cohesive energies of 22 transition metals missed by 0.4 eV per atom on average, and a compound carries its elements' errors in proportion.", "A label such as Br1 counts that element's sites, in the structure's order.", "The formation energy is relative to fcc Pt, trigonal Te and solid Br₂.", "Our list of phases has no other structure of this formula, so none was compared."], "caution": "Some of these results are doubtful; see the notes after them.", "values": {"formation_energy_eV_per_atom": -0.403, "energy_above_hull_meV_per_atom": 3, "cohesive_energy_eV_per_atom": 3.3, "band_gap_eV": 0.83, "gap_is_direct": false, "least_direct_gap_eV": 1.03, "density_g_per_cm3": 7.47, "volume_Å3_per_atom": 26.81, "magnetic_order": "none", "formation_energy_with_spin_orbit_eV_per_atom": -0.375, "band_gap_with_spin_orbit_eV": 0.78, "least_direct_gap_with_spin_orbit_eV": 0.99, "dimensions_of_bonding": 2, "is_polar": false, "nearest_neighbours_Å": {"Pt–Br": 2.56, "Pt–Te": 2.57, "Te–Br": 2.68}, "neighbours": {"Pt": "3 Br (1 at 2.56, 1 at 2.58 and 1 at 3.19 Å) and 3 Te (1 at 2.57, 1 at 2.59 and 1 at 2.85 Å)", "Te": "3 Pt (1 at 2.57, 1 at 2.59 and 1 at 2.85 Å) and 1 Br at 2.68 Å", "Br1": "3 Pt (1 at 2.56, 1 at 2.58 and 1 at 3.19 Å, the nearest two 96° apart)", "Br2": "1 Te at 2.68 Å"}, "shortest_distances_of_other_pairs_Å": {"Pt–Pt": 3.81}, "lowest_mixture_of_other_formulas": [{"formula": "PtTeBr", "space_group": "P4_2/mmc", "share_of_atoms": 0.625, "formation_energy_eV_per_atom": -0.429, "structure_is_from": "OQMD"}, {"formula": "TeBr4", "space_group": "C2/c", "share_of_atoms": 0.208, "formation_energy_eV_per_atom": -0.4, "structure_is_from": "the Materials Project"}, {"formula": "PtBr3", "space_group": "R-3", "share_of_atoms": 0.167, "formation_energy_eV_per_atom": -0.322, "structure_is_from": "the Materials Project"}], "energy_above_that_mixture_meV_per_atom": 3}, "structure": {"cell": {"a": 4.01, "b": 6.893, "c": 8.192, "alpha": 72.47, "beta": 84.85, "gamma": 84.32}, "sites": [["Pt", "2i", 0.2262, 0.2445, 0.4967], ["Te", "2i", 0.3099, 0.9891, 0.3215], ["Br", "2i", 0.1777, 0.4796, 0.6891], ["Br", "2i", 0.3057, 0.7855, 0.9368]], "relaxed_in": "r²SCAN+rVV10", "before_relaxation": {"source": "a calculated one from the Open Quantum Materials Database", "space_group": "P-1", "cell": {"a": 4.06, "b": 6.971, "c": 8.854, "alpha": 72.07, "beta": 84.89, "gamma": 84.08}, "sites": [["Pt", "2i", 0.2239, 0.2445, 0.497], ["Te", "2i", 0.3107, 0.9908, 0.3342], ["Br", "2i", 0.1706, 0.4737, 0.679], ["Br", "2i", 0.3005, 0.7921, 0.9068]]}}, "notes_on_the_results": {"notes": ["DFT reaches this structure both by itself and after a learned potential has taken the relaxation's first steps. No distortion of lower symmetry was looked for, except any that an order of spins or orbitals brings, so the crystal may be unstable against one.", "Through its 3 Br, Pt shares edges with 2 Pt, and corners with 2 Pt (Pt–Br–Pt 87°). That count leaves out Te.", "The strongest bonds, judged by their lengths, form layers, and the shortest contact between those is Br–Br at 3.57 Å.", "No moments survive from a start with parallel spins.", "The band gap is indirect, from Γ to the zone-boundary point k = (0.5, 0, 0). The least direct gap lies at the zone-boundary point k = (0.5, 0, 0). Here k is in the reciprocal axes of the conventional cell.", "In our tests on compounds of Rh, Ir, Pd, Pt or Au with oxygen or a halogen, so narrow a gap in r²SCAN+rVV10 was typically 45 to 65% narrower than HSE06's, which may itself be too wide."]}, "run_times": {"relaxation_and_ground_state": ["The learned potential PET-MAD, first guess at the structure, which DFT may not use (8 atoms): 11 s on 4 vCPUs (AMD EPYC).", "Our DFT code, r²SCAN+rVV10 single point, 3 runs (8 atoms): from 9 s (64 k-points) to 21 s (48 k-points, spin-polarised) on 4 vCPUs (Intel Xeon), summing to 47 s.", "Our DFT code, r²SCAN+rVV10 relaxation, 5 runs (8 atoms): from 6 s (30 k-points, 7 steps) to 20 s (48 k-points, 11 steps) on 16 vCPUs, summing to 57 s.", "Our DFT code, r²SCAN+rVV10 single point with band energies, 2 runs (8 atoms, 112 k-points): 6 s (bands at 30 k-points) and 9 s (bands at 322 k-points) on 16 vCPUs (AMD EPYC).", "Our DFT code, r²SCAN+rVV10+SOC single point with band energies (8 atoms, 64 k-points, bands at 14 k-points): 7 s on 16 vCPUs (AMD EPYC).", "Together these used 25 vCPU-minutes."]}}